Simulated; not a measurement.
{"material": "amorphous In₀.₈Y₀.₂O₁.₅ on GaN", "family": "amorphous insulators on GaN and silicon carbide", "design": {"channel": "GaN", "host": "In", "guest": "Y", "share": 0.2, "nitrogen": 0}, "what": "one periodic stack of amorphous In₀.₈Y₀.₂O₁.₅ and GaN(0001), with two interfaces", "formula": "Ga120In40Y10H18N120O84", "method": "Quenched from the melt with the learned potential PET-MAD, and partly relaxed in r²SCAN with the channel's inner planes held. The barriers use this stack's line-up, HSE06 edges for the channel, and dielectric-dependent PBE0 edges for the vibrating glass. The channel is two mirrored halves, whose backs are capped with hydrogen and face each other across a gap.", "check_against_measurements": {"summary": "Barriers for holes were compared with 18 photoemission values from three groups, mostly of simple oxides on GaN. A change of insulator within one group's values was 0.63 eV off, against 1.03 eV for predicting no change, but among the metal oxides alone it was hardly better than predicting no change. Barriers for electrons failed the same check (1.6 eV off, no better than no change), and oxynitrides, the interface's own dipole and the other properties are unchecked.", "properties": {"barrier for holes": {"bar": "missed, with an error in a change of 0.63 eV, where 0.5 was allowed and predicting no change gives 1.03", "least_change_taken_as_resolved": "0.65 eV"}}, "failed": {"barrier for electrons": "an error in a change of 1.63 eV, against a bar of 0.50 and 1.60 for predicting no change"}}, "known_limit": "Against 12 measured cases on GaN and SiC, ten of this method's conduction edges were within about 0.8 eV, as often high as low. MgO's was about 3 eV too low, and that of an oxide of Al and Ti 1.5 eV too high. So a change in the barrier for electrons between insulators was no better than predicting none.", "caveats": ["By our own rule, a cell is partly crystallised if its cations' strongest Bragg peak is over half a perfect crystal's. Glassy ones have 0.15 to 0.4 of it, and some lie between.", "The hybrid's gaps of these glasses can miss those of real films by about 2 eV either way. Silica's is 9.9 eV against a measured 8.9 (Afanas'ev and Stesmans, 2000), and MgO's barriers on GaN are 2.3 eV for holes and 0.1 for electrons, against a measured 1.2 and 2.8 (Supardan and colleagues, 2019)."], "quench_ps": 13.8, "partly_crystallised": false, "strongest_bragg_peak_of_the_cations": 0.266, "barriers_ev": {"electrons": -1.529, "holes": 1.46}, "r2scan_gap_at_one_k_point_ev": 1.315, "largest_force_left_ev_angstrom": 0.209, "structure_from_learned_potential": {"lattice_angstrom": [[9.567, 5.524, 0.0], [-9.567, 5.524, 0.0], [0.0, 0.0, 48.028]], "sites_fractional": [["Ga", 0.9979, 0.4994, 0.5831], ["Ga", 0.1672, 0.832, 0.5851], ["Ga", 0.9973, 0.0004, 0.5848], ["Ga", 0.1673, 0.336, 0.5847], ["Ga", 0.3338, 0.6684, 0.5852], ["Ga", 0.3329, 0.17, 0.5856], ["Ga", 0.498, 0.4981, 0.5852], ["Ga", 0.6644, 0.8362, 0.5841], ["Ga", 0.5018, 0.0025, 0.5839], ["Ga", 0.665, 0.333, 0.582], ["Ga", 0.8312, 0.6644, 0.5867], ["Ga", 0.8324, 0.1662, 0.5856], ["N", 0.1662, 0.6668, 0.5708], ["N", 0.333, 0.0024, 0.5717], ["N", 0.1661, 0.1678, 0.5715], ["N", 0.3332, 0.5017, 0.5712], ["N", 0.4976, 0.8344, 0.5706], ["N", 0.4972, 0.3327, 0.5705], ["N", 0.6664, 0.6673, 0.572], ["N", 0.8324, 0.0004, 0.5708], ["N", 0.6684, 0.1669, 0.5704], ["N", 0.832, 0.5019, 0.5705], ["N", 0.9981, 0.8317, 0.5725], ["N", 0.999, 0.3318, 0.5711], ["Ga", 0.1671, 0.667, 0.5304], ["Ga", 0.3332, 0.0006, 0.5308], ["Ga", 0.1669, 0.1669, 0.5308], ["Ga", 0.3334, 0.5004, 0.5307], ["Ga", 0.4995, 0.8332, 0.5303], ["Ga", 0.4989, 0.3331, 0.5302], ["Ga", 0.6669, 0.6665, 0.5311], ["Ga", 0.8333, 0.0002, 0.5305], ["Ga", 0.6673, 0.1663, 0.5301], ["Ga", 0.8334, 0.5011, 0.5302], ["Ga", 0.9995, 0.8327, 0.5312], ["Ga", 0.9998, 0.3325, 0.5305], ["N", 0.0, 0.5, 0.5168], ["N", 0.1667, 0.8333, 0.5168], ["N", 0.0, 0.0, 0.5168], ["N", 0.1667, 0.3333, 0.5168], ["N", 0.3333, 0.6667, 0.5168], ["N", 0.3333, 0.1667, 0.5168], ["N", 0.5, 0.5, 0.5168], ["N", 0.6667, 0.8333, 0.5168], ["N", 0.5, 0.0, 0.5168], ["N", 0.6667, 0.3333, 0.5168], ["N", 0.8333, 0.6667, 0.5168], ["N", 0.8333, 0.1667, 0.5168], ["Ga", 0.0, 0.5, 0.476], ["Ga", 0.1667, 0.8333, 0.476], ["Ga", 0.0, 0.0, 0.476], ["Ga", 0.1667, 0.3333, 0.476], ["Ga", 0.3333, 0.6667, 0.476], ["Ga", 0.3333, 0.1667, 0.476], ["Ga", 0.5, 0.5, 0.476], ["Ga", 0.6667, 0.8333, 0.476], ["Ga", 0.5, 0.0, 0.476], ["Ga", 0.6667, 0.3333, 0.476], ["Ga", 0.8333, 0.6667, 0.476], ["Ga", 0.8333, 0.1667, 0.476], ["N", 0.1667, 0.6667, 0.4627], ["N", 0.3333, 1.0, 0.4627], ["N", 0.1667, 0.1667, 0.4627], ["N", 0.3333, 0.5, 0.4627], ["N", 0.5, 0.8333, 0.4627], ["N", 0.5, 0.3333, 0.4627], ["N", 0.6667, 0.6667, 0.4627], ["N", 0.8333, 1.0, 0.4627], ["N", 0.6667, 0.1667, 0.4627], ["N", 0.8333, 0.5, 0.4627], ["N", 0.0, 0.8333, 0.4627], ["N", 1.0, 0.3333, 0.4627], ["Ga", 0.1667, 0.6667, 0.422], ["Ga", 0.3333, 1.0, 0.422], ["Ga", 0.1667, 0.1667, 0.422], ["Ga", 0.3333, 0.5, 0.422], ["Ga", 0.5, 0.8333, 0.422], ["Ga", 0.5, 0.3333, 0.422], ["Ga", 0.6667, 0.6667, 0.422], ["Ga", 0.8333, 1.0, 0.422], ["Ga", 0.6667, 0.1667, 0.422], ["Ga", 0.8333, 0.5, 0.422], ["Ga", 0.0, 0.8333, 0.422], ["Ga", 1.0, 0.3333, 0.422], ["N", 0.0, 0.5, 0.4086], ["N", 0.1667, 0.8333, 0.4086], ["N", 0.0, 0.0, 0.4086], ["N", 0.1667, 0.3333, 0.4086], ["N", 0.3333, 0.6667, 0.4086], ["N", 0.3333, 0.1667, 0.4086], ["N", 0.5, 0.5, 0.4086], ["N", 0.6667, 0.8333, 0.4086], ["N", 0.5, 0.0, 0.4086], ["N", 0.6667, 0.3333, 0.4086], ["N", 0.8333, 0.6667, 0.4086], ["N", 0.8333, 0.1667, 0.4086], ["Ga", 0.0, 0.5, 0.3679], ["Ga", 0.1667, 0.8333, 0.3679], ["Ga", 0.0, 0.0, 0.3679], ["Ga", 0.1667, 0.3333, 0.3679], ["Ga", 0.3333, 0.6667, 0.3679], ["Ga", 0.3333, 0.1667, 0.3679], ["Ga", 0.5, 0.5, 0.3679], ["Ga", 0.6667, 0.8333, 0.3679], ["Ga", 0.5, 0.0, 0.3679], ["Ga", 0.6667, 0.3333, 0.3679], ["Ga", 0.8333, 0.6667, 0.3679], ["Ga", 0.8333, 0.1667, 0.3679], ["N", 0.1667, 0.6667, 0.3546], ["N", 0.3333, 1.0, 0.3546], ["N", 0.1667, 0.1667, 0.3546], ["N", 0.3333, 0.5, 0.3546], ["N", 0.5, 0.8333, 0.3546], ["N", 0.5, 0.3333, 0.3546], ["N", 0.6667, 0.6667, 0.3546], ["N", 0.8333, 1.0, 0.3546], ["N", 0.6667, 0.1667, 0.3546], ["N", 0.8333, 0.5, 0.3546], ["N", 0.0, 0.8333, 0.3546], ["N", 1.0, 0.3333, 0.3546], ["H", 0.3333, 1.0, 0.3333], ["H", 0.1667, 0.1667, 0.3333], ["H", 0.3333, 0.5, 0.3333], ["H", 0.5, 0.8333, 0.3333], ["H", 0.6667, 0.6667, 0.3333], ["H", 0.6667, 0.1667, 0.3333], ["H", 0.8333, 0.5, 0.3333], ["H", 0.0, 0.8333, 0.3333], ["H", 1.0, 0.3333, 0.3333], ["Ga", 0.006, 0.5028, 0.9992], ["Ga", 0.1731, 0.8358, 0.9984], ["Ga", 0.0049, 0.0014, 1.0], ["Ga", 0.1719, 0.3365, 0.0001], ["Ga", 0.3366, 0.6686, 0.9992], ["Ga", 0.3395, 0.1691, 0.002], ["Ga", 0.5056, 0.5031, 0.9989], ["Ga", 0.6717, 0.8368, 0.9994], ["Ga", 0.5049, 0.0039, 0.0008], ["Ga", 0.6734, 0.3387, 0.0012], ["Ga", 0.8397, 0.6708, 0.9997], ["Ga", 0.8399, 0.1713, 0.9986], ["N", 0.1709, 0.6684, 0.0131], ["N", 0.3383, 0.0018, 0.014], ["N", 0.1704, 0.1687, 0.0134], ["N", 0.3386, 0.5025, 0.0131], ["N", 0.5047, 0.8361, 0.013], ["N", 0.5058, 0.3384, 0.0139], ["N", 0.6721, 0.6703, 0.0128], ["N", 0.838, 0.0032, 0.0128], ["N", 0.6733, 0.1704, 0.0133], ["N", 0.8401, 0.5051, 0.0134], ["N", 0.0052, 0.8359, 0.0132], ["N", 0.0052, 0.336, 0.0132], ["Ga", 0.1672, 0.6669, 0.0534], ["Ga", 0.3335, 0.9994, 0.0541], ["Ga", 0.1668, 0.1669, 0.054], ["Ga", 0.3342, 0.5005, 0.0536], ["Ga", 0.5005, 0.8334, 0.0536], ["Ga", 0.501, 0.3346, 0.0542], ["Ga", 0.6674, 0.6671, 0.0535], ["Ga", 0.8339, 0.0005, 0.0535], ["Ga", 0.6679, 0.1671, 0.0538], ["Ga", 0.8348, 0.5011, 0.0538], ["Ga", 0.001, 0.8336, 0.0536], ["Ga", 0.0005, 0.3337, 0.0536], ["N", 0.0, 0.5, 0.0674], ["N", 0.1667, 0.8333, 0.0674], ["N", 0.0, 0.0, 0.0674], ["N", 0.1667, 0.3333, 0.0674], ["N", 0.3333, 0.6667, 0.0674], ["N", 0.3333, 0.1667, 0.0674], ["N", 0.5, 0.5, 0.0674], ["N", 0.6667, 0.8333, 0.0674], ["N", 0.5, 0.0, 0.0674], ["N", 0.6667, 0.3333, 0.0674], ["N", 0.8333, 0.6667, 0.0674], ["N", 0.8333, 0.1667, 0.0674], ["Ga", 0.0, 0.5, 0.1082], ["Ga", 0.1667, 0.8333, 0.1082], ["Ga", 0.0, 0.0, 0.1082], ["Ga", 0.1667, 0.3333, 0.1082], ["Ga", 0.3333, 0.6667, 0.1082], ["Ga", 0.3333, 0.1667, 0.1082], ["Ga", 0.5, 0.5, 0.1082], ["Ga", 0.6667, 0.8333, 0.1082], ["Ga", 0.5, 0.0, 0.1082], ["Ga", 0.6667, 0.3333, 0.1082], ["Ga", 0.8333, 0.6667, 0.1082], ["Ga", 0.8333, 0.1667, 0.1082], ["N", 0.1667, 0.6667, 0.1215], ["N", 0.3333, 1.0, 0.1215], ["N", 0.1667, 0.1667, 0.1215], ["N", 0.3333, 0.5, 0.1215], ["N", 0.5, 0.8333, 0.1215], ["N", 0.5, 0.3333, 0.1215], ["N", 0.6667, 0.6667, 0.1215], ["N", 0.8333, 1.0, 0.1215], ["N", 0.6667, 0.1667, 0.1215], ["N", 0.8333, 0.5, 0.1215], ["N", 0.0, 0.8333, 0.1215], ["N", 1.0, 0.3333, 0.1215], ["Ga", 0.1667, 0.6667, 0.1622], ["Ga", 0.3333, 1.0, 0.1622], ["Ga", 0.1667, 0.1667, 0.1622], ["Ga", 0.3333, 0.5, 0.1622], ["Ga", 0.5, 0.8333, 0.1622], ["Ga", 0.5, 0.3333, 0.1622], ["Ga", 0.6667, 0.6667, 0.1622], ["Ga", 0.8333, 1.0, 0.1622], ["Ga", 0.6667, 0.1667, 0.1622], ["Ga", 0.8333, 0.5, 0.1622], ["Ga", 0.0, 0.8333, 0.1622], ["Ga", 1.0, 0.3333, 0.1622], ["N", 0.0, 0.5, 0.1756], ["N", 0.1667, 0.8333, 0.1756], ["N", 0.0, 0.0, 0.1756], ["N", 0.1667, 0.3333, 0.1756], ["N", 0.3333, 0.6667, 0.1756], ["N", 0.3333, 0.1667, 0.1756], ["N", 0.5, 0.5, 0.1756], ["N", 0.6667, 0.8333, 0.1756], ["N", 0.5, 0.0, 0.1756], ["N", 0.6667, 0.3333, 0.1756], ["N", 0.8333, 0.6667, 0.1756], ["N", 0.8333, 0.1667, 0.1756], ["Ga", 0.0, 0.5, 0.2163], ["Ga", 0.1667, 0.8333, 0.2163], ["Ga", 0.0, 0.0, 0.2163], ["Ga", 0.1667, 0.3333, 0.2163], ["Ga", 0.3333, 0.6667, 0.2163], ["Ga", 0.3333, 0.1667, 0.2163], ["Ga", 0.5, 0.5, 0.2163], ["Ga", 0.6667, 0.8333, 0.2163], ["Ga", 0.5, 0.0, 0.2163], ["Ga", 0.6667, 0.3333, 0.2163], ["Ga", 0.8333, 0.6667, 0.2163], ["Ga", 0.8333, 0.1667, 0.2163], ["N", 0.1667, 0.6667, 0.2296], ["N", 0.3333, 1.0, 0.2296], ["N", 0.1667, 0.1667, 0.2296], ["N", 0.3333, 0.5, 0.2296], ["N", 0.5, 0.8333, 0.2296], ["N", 0.5, 0.3333, 0.2296], ["N", 0.6667, 0.6667, 0.2296], ["N", 0.8333, 1.0, 0.2296], ["N", 0.6667, 0.1667, 0.2296], ["N", 0.8333, 0.5, 0.2296], ["N", 0.0, 0.8333, 0.2296], ["N", 1.0, 0.3333, 0.2296], ["H", 0.3333, 1.0, 0.2509], ["H", 0.1667, 0.1667, 0.2509], ["H", 0.3333, 0.5, 0.2509], ["H", 0.5, 0.8333, 0.2509], ["H", 0.6667, 0.6667, 0.2509], ["H", 0.6667, 0.1667, 0.2509], ["H", 0.8333, 0.5, 0.2509], ["H", 0.0, 0.8333, 0.2509], ["H", 1.0, 0.3333, 0.2509], ["In", 0.5311, 0.3938, 0.8828], ["O", 0.0016, 0.0089, 0.6232], ["O", 0.2008, 0.5242, 0.8003], ["O", 0.6781, 0.8453, 0.9603], ["In", 0.4543, 0.539, 0.7174], ["In", 0.0114, 0.3414, 0.9348], ["In", 0.7751, 0.1813, 0.7607], ["O", 0.7533, 0.3299, 0.7353], ["O", 0.0869, 0.083, 0.7312], ["In", 0.5731, 0.3173, 0.7167], ["O", 0.8646, 0.1446, 0.68], ["O", 0.9024, 0.3528, 0.789], ["O", 0.2425, 0.7016, 0.6782], ["O", 0.8543, 0.0462, 0.772], ["O", 0.0934, 0.5919, 0.8587], ["Y", 0.5479, 0.8235, 0.8764], ["O", 0.7511, 0.5223, 0.7924], ["In", 0.8942, 0.8745, 0.8738], ["In", 0.3565, 0.8478, 0.647], ["In", 0.76, 0.9525, 0.811], ["O", 0.8967, 0.7165, 0.8507], ["O", 0.9532, 0.4996, 0.6784], ["O", 0.3777, 0.8291, 0.7903], ["O", 0.4391, 0.4698, 0.8079], ["O", 0.3458, 0.3373, 0.9099], ["O", 0.5181, 0.6949, 0.9148], ["O", 0.8466, 0.6746, 0.9604], ["O", 0.8609, 0.1763, 0.9605], ["O", 0.853, 0.8085, 0.7391], ["In", 0.1787, 0.202, 0.8801], ["O", 0.0135, 0.0031, 0.9609], ["O", 0.3687, 0.847, 0.9024], ["O", 0.6508, 0.8351, 0.6221], ["O", 0.683, 0.0916, 0.8024], ["Y", 0.1519, 0.5243, 0.6495], ["O", 0.0794, 0.7175, 0.7973], ["O", 0.21, 0.0206, 0.7881], ["O", 0.2691, 0.9101, 0.8391], ["O", 0.3496, 0.6711, 0.9613], ["O", 0.8581, 0.3593, 0.9075], ["In", 0.2262, 0.8569, 0.7692], ["O", 0.905, 0.8763, 0.8031], ["O", 0.764, 0.8554, 0.6757], ["O", 0.5523, 0.5819, 0.8636], ["O", 0.4929, 0.4892, 0.6231], ["In", 0.3362, 0.2386, 0.8115], ["O", 0.6209, 0.7528, 0.7919], ["O", 0.5159, 0.5165, 0.9606], ["O", 0.192, 0.0242, 0.9098], ["O", 0.1355, 0.2192, 0.8023], ["In", 0.4059, 0.6122, 0.78], ["O", 0.1821, 0.3384, 0.9612], ["O", 0.3262, 0.6715, 0.6233], ["O", 0.6222, 0.5132, 0.7314], ["In", 0.5144, 0.1827, 0.943], ["O", 0.1219, 0.113, 0.6744], ["O", 0.6613, 0.3085, 0.6765], ["O", 0.8393, 0.3031, 0.8484], ["O", 0.3642, 0.302, 0.7047], ["O", 0.3524, 0.1804, 0.9638], ["In", 0.0844, 0.6948, 0.701], ["O", 0.5158, 0.0118, 0.6226], ["Y", 0.3479, 0.0224, 0.8792], ["Y", 0.6504, 0.6755, 0.6468], ["O", 0.5059, 0.2044, 0.8048], ["In", 0.8389, 0.497, 0.9385], ["In", 0.8459, 0.3025, 0.6989], ["In", 0.5126, 0.1739, 0.6451], ["O", 0.6772, 0.3447, 0.9629], ["In", 0.0103, 0.1804, 0.6472], ["O", 0.9872, 0.4908, 0.6211], ["O", 0.9801, 0.3044, 0.7326], ["O", 0.5448, 0.0241, 0.8589], ["In", 0.6977, 0.852, 0.751], ["Y", 0.0695, 0.4859, 0.7605], ["O", 0.3395, 0.0266, 0.6683], ["In", 0.4732, 0.9296, 0.7163], ["Y", 0.2589, 0.0593, 0.7074], ["O", 0.685, 0.0031, 0.908], ["O", 0.0015, 0.6213, 0.7405], ["O", 0.0036, 0.6682, 0.9102], ["Y", 0.8792, 0.523, 0.8724], ["O", 0.2693, 0.4646, 0.7441], ["O", 0.1618, 0.3733, 0.6775], ["O", 0.5382, 0.2022, 0.9005], ["In", 0.0406, 0.8429, 0.9363], ["In", 0.1823, 0.6597, 0.8995], ["O", 0.172, 0.3466, 0.6238], ["O", 0.1864, 0.8431, 0.9613], ["In", 0.1941, 0.1722, 0.9401], ["In", 0.7154, 0.179, 0.8836], ["In", 0.8118, 0.6049, 0.7532], ["O", 0.8577, 0.8449, 0.9152], ["O", 0.7366, 0.8811, 0.8513], ["In", 0.7221, 0.3358, 0.8138], ["O", 0.5263, 0.9285, 0.6757], ["In", 0.2209, 0.7005, 0.825], ["In", 0.6777, 0.6676, 0.9353], ["O", 0.6812, 0.4357, 0.8481], ["O", 0.4894, 0.7191, 0.7397], ["In", 0.3622, 0.5108, 0.8454], ["O", 0.1721, 0.3557, 0.8566], ["O", 0.3927, 0.7098, 0.8448], ["O", 0.0724, 0.021, 0.8552], ["O", 0.5181, 0.0167, 0.962], ["In", 0.0407, 0.046, 0.7747], ["O", 0.3338, 0.1776, 0.6251], ["O", 0.1798, 0.8355, 0.6236], ["O", 0.8149, 0.6445, 0.6261], ["In", 0.0681, 0.8724, 0.8241], ["In", 0.3522, 0.5082, 0.9363], ["In", 0.8439, 0.0129, 0.9361], ["O", 0.6661, 0.0098, 0.7342], ["In", 0.1498, 0.2875, 0.7164], ["In", 0.7039, 0.9917, 0.6526], ["O", 0.0276, 0.1705, 0.913], ["In", 0.4772, 0.0092, 0.8167], ["O", 0.4556, 0.1104, 0.7267], ["O", 0.8355, 0.1563, 0.624], ["Y", 0.339, 0.3564, 0.6545], ["In", 0.9306, 0.9366, 0.7009], ["Y", 0.0321, 0.3278, 0.8235], ["O", 0.4796, 0.5559, 0.6758], ["Y", 0.6931, 0.6266, 0.824], ["In", 0.1455, 0.9762, 0.6453], ["O", 0.2587, 0.8528, 0.7274], ["O", 0.3621, 0.2281, 0.8568], ["O", 0.996, 0.4887, 0.9611], ["O", 0.6606, 0.3273, 0.6201], ["O", 0.7069, 0.5236, 0.9085], ["O", 0.0596, 0.8573, 0.6871], ["In", 0.8204, 0.4737, 0.6439], ["O", 0.1867, 0.4898, 0.9125], ["In", 0.4937, 0.8479, 0.9395]]}, "structure_after_r2scan": {"lattice_angstrom": [[9.567, 5.524, 0.0], [-9.567, 5.524, 0.0], [0.0, 0.0, 48.028]], "sites_fractional": [["Ga", 0.9965, 0.4969, 0.5822], ["Ga", 0.1641, 0.8291, 0.5844], ["Ga", 0.9948, 0.9982, 0.5839], ["Ga", 0.1643, 0.3325, 0.5846], ["Ga", 0.3306, 0.6651, 0.5851], ["Ga", 0.3299, 0.1664, 0.5855], ["Ga", 0.4945, 0.4951, 0.5845], ["Ga", 0.6615, 0.8336, 0.5837], ["Ga", 0.499, 0.9992, 0.5843], ["Ga", 0.6612, 0.329, 0.5829], ["Ga", 0.8286, 0.6631, 0.5858], ["Ga", 0.8298, 0.163, 0.5851], ["N", 0.1645, 0.6648, 0.5705], ["N", 0.331, 0.9998, 0.5719], ["N", 0.1645, 0.1656, 0.5714], ["N", 0.3298, 0.4988, 0.5711], ["N", 0.4943, 0.832, 0.5706], ["N", 0.4951, 0.3294, 0.5707], ["N", 0.6633, 0.6649, 0.5717], ["N", 0.8296, 0.9979, 0.5705], ["N", 0.665, 0.1642, 0.5708], ["N", 0.8286, 0.4983, 0.5708], ["N", 0.9961, 0.8299, 0.572], ["N", 0.9967, 0.3286, 0.5709], ["Ga", 0.1671, 0.6669, 0.5301], ["Ga", 0.3333, 0.0005, 0.5307], ["Ga", 0.1669, 0.1669, 0.5305], ["Ga", 0.3329, 0.5002, 0.5305], ["Ga", 0.4989, 0.8331, 0.5302], ["Ga", 0.4989, 0.3327, 0.5302], ["Ga", 0.6664, 0.6663, 0.5307], ["Ga", 0.833, 0.9999, 0.5301], ["Ga", 0.6668, 0.1661, 0.5302], ["Ga", 0.8326, 0.5003, 0.5301], ["Ga", 0.9992, 0.8325, 0.5307], ["Ga", 0.9996, 0.3321, 0.5302], ["N", 0.0, 0.5, 0.5168], ["N", 0.1667, 0.8333, 0.5168], ["N", 0.0, 0.0, 0.5168], ["N", 0.1667, 0.3333, 0.5168], ["N", 0.3333, 0.6667, 0.5168], ["N", 0.3333, 0.1667, 0.5168], ["N", 0.5, 0.5, 0.5168], ["N", 0.6667, 0.8333, 0.5168], ["N", 0.5, 0.0, 0.5168], ["N", 0.6667, 0.3333, 0.5168], ["N", 0.8333, 0.6667, 0.5168], ["N", 0.8333, 0.1667, 0.5168], ["Ga", 0.0, 0.5, 0.476], ["Ga", 0.1667, 0.8333, 0.476], ["Ga", 0.0, 0.0, 0.476], ["Ga", 0.1667, 0.3333, 0.476], ["Ga", 0.3333, 0.6667, 0.476], ["Ga", 0.3333, 0.1667, 0.476], ["Ga", 0.5, 0.5, 0.476], ["Ga", 0.6667, 0.8333, 0.476], ["Ga", 0.5, 0.0, 0.476], ["Ga", 0.6667, 0.3333, 0.476], ["Ga", 0.8333, 0.6667, 0.476], ["Ga", 0.8333, 0.1667, 0.476], ["N", 0.1667, 0.6667, 0.4627], ["N", 0.3333, 1.0, 0.4627], ["N", 0.1667, 0.1667, 0.4627], ["N", 0.3333, 0.5, 0.4627], ["N", 0.5, 0.8333, 0.4627], ["N", 0.5, 0.3333, 0.4627], ["N", 0.6667, 0.6667, 0.4627], ["N", 0.8333, 1.0, 0.4627], ["N", 0.6667, 0.1667, 0.4627], ["N", 0.8333, 0.5, 0.4627], ["N", 0.0, 0.8333, 0.4627], ["N", 1.0, 0.3333, 0.4627], ["Ga", 0.1667, 0.6667, 0.422], ["Ga", 0.3333, 1.0, 0.422], ["Ga", 0.1667, 0.1667, 0.422], ["Ga", 0.3333, 0.5, 0.422], ["Ga", 0.5, 0.8333, 0.422], ["Ga", 0.5, 0.3333, 0.422], ["Ga", 0.6667, 0.6667, 0.422], ["Ga", 0.8333, 1.0, 0.422], ["Ga", 0.6667, 0.1667, 0.422], ["Ga", 0.8333, 0.5, 0.422], ["Ga", 0.0, 0.8333, 0.422], ["Ga", 1.0, 0.3333, 0.422], ["N", 0.0, 0.5, 0.4086], ["N", 0.1667, 0.8333, 0.4086], ["N", 0.0, 0.0, 0.4086], ["N", 0.1667, 0.3333, 0.4086], ["N", 0.3333, 0.6667, 0.4086], ["N", 0.3333, 0.1667, 0.4086], ["N", 0.5, 0.5, 0.4086], ["N", 0.6667, 0.8333, 0.4086], ["N", 0.5, 0.0, 0.4086], ["N", 0.6667, 0.3333, 0.4086], ["N", 0.8333, 0.6667, 0.4086], ["N", 0.8333, 0.1667, 0.4086], ["Ga", 0.0, 0.5, 0.3679], ["Ga", 0.1667, 0.8333, 0.3679], ["Ga", 0.0, 0.0, 0.3679], ["Ga", 0.1667, 0.3333, 0.3679], ["Ga", 0.3333, 0.6667, 0.3679], ["Ga", 0.3333, 0.1667, 0.3679], ["Ga", 0.5, 0.5, 0.3679], ["Ga", 0.6667, 0.8333, 0.3679], ["Ga", 0.5, 0.0, 0.3679], ["Ga", 0.6667, 0.3333, 0.3679], ["Ga", 0.8333, 0.6667, 0.3679], ["Ga", 0.8333, 0.1667, 0.3679], ["N", 0.1667, 0.6667, 0.3546], ["N", 0.3333, 1.0, 0.3546], ["N", 0.1667, 0.1667, 0.3546], ["N", 0.3333, 0.5, 0.3546], ["N", 0.5, 0.8333, 0.3546], ["N", 0.5, 0.3333, 0.3546], ["N", 0.6667, 0.6667, 0.3546], ["N", 0.8333, 1.0, 0.3546], ["N", 0.6667, 0.1667, 0.3546], ["N", 0.8333, 0.5, 0.3546], ["N", 0.0, 0.8333, 0.3546], ["N", 1.0, 0.3333, 0.3546], ["H", 0.3333, 1.0, 0.3333], ["H", 0.1667, 0.1667, 0.3333], ["H", 0.3333, 0.5, 0.3333], ["H", 0.5, 0.8333, 0.3333], ["H", 0.6667, 0.6667, 0.3333], ["H", 0.6667, 0.1667, 0.3333], ["H", 0.8333, 0.5, 0.3333], ["H", 0.0, 0.8333, 0.3333], ["H", 1.0, 0.3333, 0.3333], ["Ga", 0.004, 0.5023, 0.999], ["Ga", 0.1713, 0.8356, 0.9983], ["Ga", 0.0025, 0.9999, 0.9997], ["Ga", 0.1699, 0.3358, 0.0002], ["Ga", 0.3346, 0.667, 0.9998], ["Ga", 0.3372, 0.1683, 0.002], ["Ga", 0.5034, 0.502, 0.9988], ["Ga", 0.6697, 0.836, 0.9994], ["Ga", 0.5035, 0.003, 0.0008], ["Ga", 0.6719, 0.338, 0.0011], ["Ga", 0.8385, 0.6701, 0.9995], ["Ga", 0.8384, 0.1706, 0.9986], ["N", 0.169, 0.668, 0.013], ["N", 0.3369, 0.0014, 0.0138], ["N", 0.1682, 0.1678, 0.0131], ["N", 0.337, 0.501, 0.0131], ["N", 0.5032, 0.8354, 0.0129], ["N", 0.5042, 0.3374, 0.0137], ["N", 0.6707, 0.6694, 0.0124], ["N", 0.8364, 0.0024, 0.0126], ["N", 0.672, 0.1698, 0.0131], ["N", 0.8385, 0.5047, 0.0132], ["N", 0.0035, 0.8351, 0.013], ["N", 0.0036, 0.3357, 0.013], ["Ga", 0.1667, 0.6669, 0.0535], ["Ga", 0.3333, 0.9993, 0.0541], ["Ga", 0.1664, 0.1668, 0.054], ["Ga", 0.334, 0.5002, 0.0537], ["Ga", 0.5003, 0.8334, 0.0538], ["Ga", 0.5007, 0.3345, 0.0542], ["Ga", 0.6673, 0.6669, 0.0535], ["Ga", 0.8337, 0.0005, 0.0535], ["Ga", 0.6677, 0.167, 0.0539], ["Ga", 0.8346, 0.5011, 0.0539], ["Ga", 0.0007, 0.8334, 0.0536], ["Ga", 0.0003, 0.3338, 0.0537], ["N", 0.0, 0.5, 0.0674], ["N", 0.1667, 0.8333, 0.0674], ["N", 0.0, 0.0, 0.0674], ["N", 0.1667, 0.3333, 0.0674], ["N", 0.3333, 0.6667, 0.0674], ["N", 0.3333, 0.1667, 0.0674], ["N", 0.5, 0.5, 0.0674], ["N", 0.6667, 0.8333, 0.0674], ["N", 0.5, 0.0, 0.0674], ["N", 0.6667, 0.3333, 0.0674], ["N", 0.8333, 0.6667, 0.0674], ["N", 0.8333, 0.1667, 0.0674], ["Ga", 0.0, 0.5, 0.1082], ["Ga", 0.1667, 0.8333, 0.1082], ["Ga", 0.0, 0.0, 0.1082], ["Ga", 0.1667, 0.3333, 0.1082], ["Ga", 0.3333, 0.6667, 0.1082], ["Ga", 0.3333, 0.1667, 0.1082], ["Ga", 0.5, 0.5, 0.1082], ["Ga", 0.6667, 0.8333, 0.1082], ["Ga", 0.5, 0.0, 0.1082], ["Ga", 0.6667, 0.3333, 0.1082], ["Ga", 0.8333, 0.6667, 0.1082], ["Ga", 0.8333, 0.1667, 0.1082], ["N", 0.1667, 0.6667, 0.1215], ["N", 0.3333, 1.0, 0.1215], ["N", 0.1667, 0.1667, 0.1215], ["N", 0.3333, 0.5, 0.1215], ["N", 0.5, 0.8333, 0.1215], ["N", 0.5, 0.3333, 0.1215], ["N", 0.6667, 0.6667, 0.1215], ["N", 0.8333, 1.0, 0.1215], ["N", 0.6667, 0.1667, 0.1215], ["N", 0.8333, 0.5, 0.1215], ["N", 0.0, 0.8333, 0.1215], ["N", 1.0, 0.3333, 0.1215], ["Ga", 0.1667, 0.6667, 0.1622], ["Ga", 0.3333, 1.0, 0.1622], ["Ga", 0.1667, 0.1667, 0.1622], ["Ga", 0.3333, 0.5, 0.1622], ["Ga", 0.5, 0.8333, 0.1622], ["Ga", 0.5, 0.3333, 0.1622], ["Ga", 0.6667, 0.6667, 0.1622], ["Ga", 0.8333, 1.0, 0.1622], ["Ga", 0.6667, 0.1667, 0.1622], ["Ga", 0.8333, 0.5, 0.1622], ["Ga", 0.0, 0.8333, 0.1622], ["Ga", 1.0, 0.3333, 0.1622], ["N", 0.0, 0.5, 0.1756], ["N", 0.1667, 0.8333, 0.1756], ["N", 0.0, 0.0, 0.1756], ["N", 0.1667, 0.3333, 0.1756], ["N", 0.3333, 0.6667, 0.1756], ["N", 0.3333, 0.1667, 0.1756], ["N", 0.5, 0.5, 0.1756], ["N", 0.6667, 0.8333, 0.1756], ["N", 0.5, 0.0, 0.1756], ["N", 0.6667, 0.3333, 0.1756], ["N", 0.8333, 0.6667, 0.1756], ["N", 0.8333, 0.1667, 0.1756], ["Ga", 0.0, 0.5, 0.2163], ["Ga", 0.1667, 0.8333, 0.2163], ["Ga", 0.0, 0.0, 0.2163], ["Ga", 0.1667, 0.3333, 0.2163], ["Ga", 0.3333, 0.6667, 0.2163], ["Ga", 0.3333, 0.1667, 0.2163], ["Ga", 0.5, 0.5, 0.2163], ["Ga", 0.6667, 0.8333, 0.2163], ["Ga", 0.5, 0.0, 0.2163], ["Ga", 0.6667, 0.3333, 0.2163], ["Ga", 0.8333, 0.6667, 0.2163], ["Ga", 0.8333, 0.1667, 0.2163], ["N", 0.1667, 0.6667, 0.2296], ["N", 0.3333, 1.0, 0.2296], ["N", 0.1667, 0.1667, 0.2296], ["N", 0.3333, 0.5, 0.2296], ["N", 0.5, 0.8333, 0.2296], ["N", 0.5, 0.3333, 0.2296], ["N", 0.6667, 0.6667, 0.2296], ["N", 0.8333, 1.0, 0.2296], ["N", 0.6667, 0.1667, 0.2296], ["N", 0.8333, 0.5, 0.2296], ["N", 0.0, 0.8333, 0.2296], ["N", 1.0, 0.3333, 0.2296], ["H", 0.3333, 1.0, 0.2509], ["H", 0.1667, 0.1667, 0.2509], ["H", 0.3333, 0.5, 0.2509], ["H", 0.5, 0.8333, 0.2509], ["H", 0.6667, 0.6667, 0.2509], ["H", 0.6667, 0.1667, 0.2509], ["H", 0.8333, 0.5, 0.2509], ["H", 0.0, 0.8333, 0.2509], ["H", 1.0, 0.3333, 0.2509], ["In", 0.5173, 0.3879, 0.8832], ["O", 0.9948, 0.0049, 0.6223], ["O", 0.193, 0.5322, 0.7976], ["O", 0.6724, 0.8418, 0.9601], ["In", 0.426, 0.5131, 0.7158], ["In", 0.0062, 0.3404, 0.9345], ["In", 0.7544, 0.1694, 0.7615], ["O", 0.7074, 0.2968, 0.7371], ["O", 0.059, 0.067, 0.7314], ["In", 0.5238, 0.275, 0.7213], ["O", 0.8445, 0.1432, 0.6795], ["O", 0.8857, 0.3562, 0.7891], ["O", 0.2235, 0.6873, 0.6785], ["O", 0.83, 0.0308, 0.7688], ["O", 0.0668, 0.5652, 0.8518], ["Y", 0.5378, 0.8155, 0.8767], ["O", 0.7364, 0.5235, 0.7927], ["In", 0.8799, 0.8644, 0.8728], ["In", 0.3396, 0.8359, 0.6472], ["In", 0.7417, 0.9395, 0.8091], ["O", 0.8851, 0.71, 0.8487], ["O", 0.93, 0.4796, 0.677], ["O", 0.3816, 0.8492, 0.792], ["O", 0.4211, 0.4595, 0.8088], ["O", 0.3343, 0.3323, 0.9096], ["O", 0.5104, 0.6912, 0.9149], ["O", 0.8439, 0.6723, 0.9597], ["O", 0.8565, 0.174, 0.9602], ["O", 0.8044, 0.7781, 0.7347], ["In", 0.1632, 0.1908, 0.8798], ["O", 0.0071, 0.9979, 0.9605], ["O", 0.3567, 0.8386, 0.9022], ["O", 0.6408, 0.8289, 0.6215], ["O", 0.6789, 0.089, 0.8037], ["Y", 0.1425, 0.5114, 0.6495], ["O", 0.0882, 0.7363, 0.7916], ["O", 0.1989, 0.0337, 0.7898], ["O", 0.2507, 0.9021, 0.8406], ["O", 0.3444, 0.6656, 0.9618], ["O", 0.8511, 0.3559, 0.9071], ["In", 0.258, 0.9042, 0.768], ["O", 0.8933, 0.8759, 0.8009], ["O", 0.7456, 0.8507, 0.674], ["O", 0.5345, 0.5765, 0.8641], ["O", 0.4833, 0.4822, 0.6225], ["In", 0.3158, 0.2321, 0.8128], ["O", 0.5967, 0.7367, 0.79], ["O", 0.5092, 0.5127, 0.9603], ["O", 0.1794, 0.0194, 0.9091], ["O", 0.1163, 0.2282, 0.8026], ["In", 0.3842, 0.5772, 0.7775], ["O", 0.1761, 0.3363, 0.9609], ["O", 0.3161, 0.6625, 0.6235], ["O", 0.5701, 0.4732, 0.7359], ["In", 0.5098, 0.1814, 0.9435], ["O", 0.0885, 0.0876, 0.675], ["O", 0.6205, 0.2779, 0.681], ["O", 0.8169, 0.2999, 0.8487], ["O", 0.3414, 0.2721, 0.7027], ["O", 0.3455, 0.1771, 0.9636], ["In", 0.0566, 0.6718, 0.7005], ["O", 0.5068, 0.0044, 0.6237], ["Y", 0.3361, 0.0119, 0.8807], ["Y", 0.6386, 0.6681, 0.646], ["O", 0.4926, 0.2029, 0.8049], ["In", 0.8348, 0.4949, 0.9377], ["In", 0.8092, 0.2892, 0.6999], ["In", 0.4988, 0.1633, 0.6466], ["O", 0.6738, 0.3441, 0.9626], ["In", 0.9945, 0.1702, 0.6474], ["O", 0.9854, 0.4866, 0.6202], ["O", 0.9555, 0.3059, 0.733], ["O", 0.535, 0.0164, 0.8601], ["In", 0.6676, 0.8391, 0.7494], ["Y", 0.0466, 0.4982, 0.7605], ["O", 0.3178, 0.0091, 0.6689], ["In", 0.4316, 0.8735, 0.7164], ["Y", 0.2242, 0.0358, 0.7067], ["O", 0.6787, 0.9968, 0.9072], ["O", 0.9394, 0.5799, 0.7357], ["O", 0.005, 0.6667, 0.9067], ["Y", 0.8637, 0.5187, 0.8715], ["O", 0.2501, 0.4382, 0.7434], ["O", 0.1533, 0.3599, 0.6777], ["O", 0.5275, 0.1969, 0.9006], ["In", 0.0353, 0.836, 0.9352], ["In", 0.1779, 0.6487, 0.8918], ["O", 0.1627, 0.3368, 0.6239], ["O", 0.1816, 0.8439, 0.9611], ["In", 0.1858, 0.168, 0.9402], ["In", 0.7043, 0.1743, 0.8846], ["In", 0.7712, 0.5864, 0.7521], ["O", 0.8493, 0.8394, 0.9144], ["O", 0.7146, 0.8551, 0.8487], ["In", 0.7068, 0.3386, 0.8134], ["O", 0.5052, 0.9109, 0.6763], ["In", 0.2163, 0.7078, 0.8215], ["In", 0.6714, 0.6649, 0.9356], ["O", 0.6636, 0.4344, 0.8481], ["O", 0.4585, 0.6986, 0.7371], ["In", 0.3443, 0.503, 0.8463], ["O", 0.1551, 0.3455, 0.8568], ["O", 0.354, 0.6932, 0.8504], ["O", 0.0524, 0.015, 0.8536], ["O", 0.5135, 0.0139, 0.9618], ["In", 0.0278, 0.0577, 0.7758], ["O", 0.3264, 0.1694, 0.6253], ["O", 0.1687, 0.8272, 0.6231], ["O", 0.8087, 0.6434, 0.6253], ["In", 0.0548, 0.8674, 0.822], ["In", 0.3437, 0.5049, 0.9361], ["In", 0.8372, 0.0084, 0.9362], ["O", 0.6243, 0.9928, 0.7352], ["In", 0.1119, 0.2694, 0.7166], ["In", 0.6841, 0.9852, 0.652], ["O", 0.0183, 0.1674, 0.9129], ["In", 0.475, 0.0172, 0.8192], ["O", 0.388, 0.0654, 0.7361], ["O", 0.825, 0.1474, 0.6235], ["Y", 0.3308, 0.3449, 0.6536], ["In", 0.9055, 0.9165, 0.7003], ["Y", 0.0171, 0.349, 0.826], ["O", 0.4703, 0.5417, 0.6752], ["Y", 0.6748, 0.6236, 0.8245], ["In", 0.1282, 0.9628, 0.645], ["O", 0.2244, 0.7951, 0.7302], ["O", 0.3477, 0.2201, 0.8571], ["O", 0.9902, 0.4868, 0.9608], ["O", 0.6524, 0.3195, 0.6216], ["O", 0.6994, 0.5205, 0.908], ["O", 0.0353, 0.8362, 0.6867], ["In", 0.82, 0.4753, 0.6416], ["O", 0.1797, 0.4893, 0.9115], ["In", 0.4814, 0.8414, 0.9396]]}, "definitions": "The barrier for holes is the channel's valence edge less the insulator's, and that for electrons is the insulator's conduction edge less the channel's. By our own rule, the glass's valence edge passes over one filled level for every 20 anions, which in oxides usually puts it 0.2 to 0.7 eV under the highest, and with nitrogen can put it further. Its conduction edge passes over up to as many empty levels that are spread over fewer than ten atoms.", "run_times": ["r²SCAN and HSE06 on the channel's crystal (4 atoms): 11 s on 16 vCPUs (Intel Xeon).", "melt, quench and vibrations of the glass with PET-MAD, 6 runs (115 atoms): 1,136 to 2,572 s each on 4 vCPUs (AMD EPYC, Intel Xeon).", "r²SCAN relaxation of the glass in the DFT code, 6 runs (115 atoms): 101 to 477 s each on 16 vCPUs (AMD EPYC, Intel Xeon).", "levels of the glass in the DFT code, once with HSE06 and twice with dielectric-dependent PBE0, 6 runs (115 atoms): 324 to 679 s each on 16 vCPUs (AMD EPYC, Intel Xeon).", "melt and quench of the insulator on the channel with PET-MAD, 10 runs (302 atoms): 774 to 1,730 s each on 16 vCPUs (AMD EPYC, Intel Xeon).", "r²SCAN relaxation of the stack in the DFT code, 10 runs (392 atoms): 399 to 1,588 s each on 16 vCPUs (AMD EPYC, Intel Xeon)."]}